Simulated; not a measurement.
{"formula": "Zr2Ni2Pd2InAl", "space_group": "P-4m2", "property": "plasma frequency and Fermi velocity", "method": {"name": "r²SCAN", "program": "The DFT code and BoltzTraP2 26.3.1", "known_error": "In our tests on 28 metals, its plasma frequencies missed the measured ones by 13% in the median and were mostly too high, most of all in the magnets Fe and FeSn, at 1.7 and 2.6 times the measured."}, "notes": ["BoltzTraP2 interpolated the bands from 165 irreducible k-points. The sums over the Fermi surface are at 300 K, without spin–orbit coupling. The plasma frequency is Drude's, unscreened. All electrons are taken to have one mean free path λ, which isn't calculated. Correlations that make electrons heavier are left out."], "structure": {"cell": {"a": 4.477, "c": 6.406}, "sites": [["Zr", "1a", 0, 0, 0], ["Zr", "1c", 0.5, 0.5, 0.5], ["Ni", "2g", 0, 0.5, 0.2668], ["Pd", "2g", 0, 0.5, 0.7332], ["In", "1b", 0.5, 0.5, 0], ["Al", "1d", 0, 0, 0.5]], "relaxed_in": "r²SCAN", "starting_structure": "a calculated one from the Open Quantum Materials Database"}, "values": {"plasma_frequency_eV": 4.08, "rms_fermi_velocity_1e5_m_per_s": 3.85, "resistivity_times_mean_free_path_1e-16_ohm_m2": 12.0, "lowest_plasma_frequency_eV": 4.01, "highest_plasma_frequency_eV": 4.11, "resistivity_times_mean_free_path_along_best_axis_1e-16_ohm_m2": 11.5, "resistivity_times_mean_free_path_along_worst_axis_1e-16_ohm_m2": 13.1}, "ground_state": {"method": "r²SCAN", "program": "dft", "energy_above_hull_meV_per_atom": 69, "magnetic_order": "none"}, "notes_on_the_results": {"notes": ["The plasma frequency is 4.11 eV in the ab plane and 4.01 along c, with a root mean square of 4.08. On their own k-mesh, these sums have 0.69 states per eV and atom at the Fermi level.", "The resistivity times λ is 11.5 × 10⁻¹⁶ Ω m² in the ab plane and 13.1 along c, with a harmonic mean of 12.0."]}, "run_times": {"this_property": ["r²SCAN single point with band energies, 2 runs (8 atoms, 384 k-points): 21 s (bands at 72 k-points) and 34 s (bands at 165 k-points) on 4 vCPUs (Intel Xeon).", "r²SCAN single point with band energies (8 atoms, 384 k-points, bands at 320 k-points): 17 s on 16 vCPUs (AMD EPYC).", "BoltzTraP2, band interpolation and Boltzmann transport, 2 runs (8 atoms, 6 bands): 4 s (72 irreducible k-points) and 4 s (165 irreducible k-points) on 4 vCPUs (AMD EPYC).", "Together these used 8.7 vCPU-minutes."]}}